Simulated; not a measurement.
{"formula": "NbO2I", "space_group": "Pnma", "property": "Seebeck coefficient against doping and temperature", "of": {"carriers": "electrons"}, "method": {"name": "Boltzmann equation at a constant relaxation time, on r²SCAN's bands with spin–orbit coupling and without rVV10", "program": "The DFT code and BoltzTraP2 26.3.1", "known_error": "In our only tests with gaps over 1 eV in r²SCAN, on three oxides and TiCoSb, whose gaps reach 2.2 eV, it fell short of all 14 measured coefficients, typically by a third. Our checks add no k-points between the lines that a note describes, so a value can occasionally be off by several times what they show, above all where many bands cross near an edge, as in a supercell."}, "notes": ["Each mass is that of one parabolic band with as many electrons and the same conductivity or Seebeck coefficient. Those are of the electrons alone, and count the undoped crystal's own among them.", "While one sign of carrier conducts, the coefficient depends on how the relaxation time changes with energy, and not on its length. The second set of values has scattering in proportion to the density of states, which in doped crystals missed measurements by more, nearly always falling short, and sometimes had the wrong sign.", "Doping only moves the Fermi level in the static crystal's bands, which is crude at 10²¹ per cm³. Phonon drag and polarons are left out, and whether the crystal can be so doped or so heated isn't calculated.", "The remaining notes are on the crystal's structure and ground state.", "The gap in r²SCAN+rVV10 is typically 20 to 30% too narrow, by our tests."], "caution": "Some of these results are doubtful; see the notes after them.", "values": {"net_doping_per_cm3": [1e+18, 1e+19, 1e+20, 1e+21], "seebeck_coefficient_microvolt_per_K": {"300 K": [-506, -311, -139, -81], "600 K": [-633, -437, -252, -131], "900 K": [-629, -520, -330, -168]}, "seebeck_coefficient_with_scattering_by_density_of_states_microvolt_per_K": {"300 K": [-445, -252, -94, 17], "600 K": [-545, -348, -161, -29], "900 K": [-568, -416, -224, -80]}, "seebeck_coefficient_by_axis_microvolt_per_K": {"a": {"300 K": [null, null, null, -66], "600 K": [null, null, null, -81], "900 K": [null, null, null, -106]}, "b": {"300 K": [-504, -308, -134, -68], "600 K": [-613, -416, -229, -96], "900 K": [-631, -481, -288, -118]}, "c": {"300 K": [-514, -319, -147, -86], "600 K": [-647, -450, -266, -141], "900 K": [-636, -537, -345, -181]}}, "conductivity_over_relaxation_time_1e18_per_ohm_m_s": {"300 K": [0.032, 0.32, 3.0, 22], "600 K": [0.027, 0.27, 2.6, 21], "900 K": [0.026, 0.23, 2.2, 20]}, "conductivity_over_relaxation_time_by_axis_1e18_per_ohm_m_s": {"a": {"300 K": [null, null, null, 0.51], "600 K": [null, null, null, 0.52], "900 K": [null, null, null, 0.5]}, "b": {"300 K": [0.029, 0.29, 2.7, 16], "600 K": [0.023, 0.23, 2.1, 14], "900 K": [0.018, 0.17, 1.6, 11]}, "c": {"300 K": [0.061, 0.61, 6.0, 49], "600 K": [0.056, 0.56, 5.5, 48], "900 K": [0.057, 0.51, 5.0, 47]}}, "undoped_seebeck_coefficient_microvolt_per_K": {"600 K": -71, "900 K": -33}, "undoped_seebeck_coefficient_with_scattering_by_density_of_states_microvolt_per_K": {"600 K": -475, "900 K": -235}, "undoped_seebeck_coefficient_by_axis_microvolt_per_K": {"a": {"600 K": null, "900 K": 415}, "b": {"600 K": -446, "900 K": -282}, "c": {"600 K": -2, "900 K": 2}}, "undoped_conductivity_over_relaxation_time_1e18_per_ohm_m_s": {"600 K": 0.00016, "900 K": 0.011}, "undoped_conductivity_over_relaxation_time_by_axis_1e18_per_ohm_m_s": {"a": {"600 K": null, "900 K": 0.0014}, "b": {"600 K": 0.0001, "900 K": 0.0063}, "c": {"600 K": 0.00035, "900 K": 0.026}}, "undoped_carriers_of_each_sign_per_cm3": {"600 K": 3200000000000000.0, "900 K": 2.6e+17}, "fermi_level_above_the_conduction_band_bottom_eV": {"300 K": [-0.08, -0.02, 0.06, 0.22], "600 K": [-0.24, -0.12, 0.01, 0.19], "900 K": [-0.42, -0.25, -0.06, 0.16]}, "conductivity_mass_in_electron_masses": {"300 K": [0.87, 0.88, 0.94, 1.3], "600 K": [1.0, 1.0, 1.1, 1.4], "900 K": [1.2, 1.2, 1.3, 1.4]}, "seebeck_mass_in_electron_masses": {"300 K": [1.1, 1.1, 1.2, 2.8], "600 K": [1.5, 1.5, 1.6, 2.5], "900 K": [1.9, 1.9, 2.0, 2.4]}, "highest_power_factor_over_relaxation_time_1e10_W_per_m_K2_s": {"300 K": 14, "600 K": 35, "900 K": 55}, "doping_at_that_power_factor_per_cm3": {"300 K": 1e+21, "600 K": 1e+21, "900 K": 1e+21}, "seebeck_coefficient_at_that_power_factor_microvolt_per_K": {"300 K": -81, "600 K": -131, "900 K": -168}, "with_a_coefficient_of_at_least_100_microvolt_per_K": {"highest_power_factor_over_relaxation_time_1e10_W_per_m_K2_s": {"300 K": 5.9}, "doping_at_that_power_factor_per_cm3": {"300 K": 1e+20}, "seebeck_coefficient_at_that_power_factor_microvolt_per_K": {"300 K": -125}}, "gap_of_these_bands_eV": 1.11}, "structure": {"cell": {"a": 20.953, "b": 3.763, "c": 3.917}, "sites": [["Nb", "4c", 0.0662, 0.25, 0.0473], ["O", "4c", 0.0723, 0.25, 0.5041], ["O", "4c", 0.4679, 0.25, 0.4948], ["I", "4c", 0.3251, 0.25, 0.4984]], "relaxed_in": "r²SCAN+rVV10", "starting_structure": "a calculated one from the Materials Project"}, "ground_state": {"method": "r²SCAN+rVV10", "program": "dft", "energy_above_hull_meV_per_atom": 0, "magnetic_order": "none"}, "notes_on_the_results": {"notes": ["The undoped crystal's own electrons and holes change the coefficient by 10 μV/K or more up to 10¹⁸ per cm³ at 900 K, and the second set's often at heavier doping and lower temperature too. Those values hang on the gap, and on giving electrons and holes the same relaxation time. r²SCAN usually makes a gap too narrow. HSE06 gives these bands a gap of 1.67 eV.", "The bands have a gap of 1.11 eV, against a gap of 1.11 eV without spin–orbit coupling.", "The sums count the calculated bands' states within 1.2 eV of the band edges, with BoltzTraP2's limit on the Fermi function's argument (fd._FD_XMAX) set to 60. For the second set, our script finds the mean squared velocity at each energy in bins of 0.005 meV, on up to eight randomly shifted k-meshes.", "BoltzTraP2 interpolated the bands from 999 k-points that symmetry leaves distinct, and misses further points near the edges by about 1 meV. The crystal's lattice planes lie up to 21.0 Å apart, so each k-point near a band edge was put on a line of 16 across the zone, at right angles to those planes. As a check, the sums were repeated with lines of half as many, and with a Fourier series that is smoother from one line to the next, each time with other random shifts. That changes the given tables of Seebeck coefficients and conductivities by 5% or less, with a coefficient's size taken as at least 86 μV/K and at most 500. Any that it changes by over 5%, or doesn't give, is null, as is an axis's coefficient wherever its conductivity is. So is any mass or power factor that rests on one, or itself changes by over 10%, or whose best doping isn't settled.", "The undoped values hang on the gap, and the coefficient above all on the assumption that electrons and holes have the same relaxation time. At 600 K they hold only for a perfect crystal, since a real one's defects can outnumber so few carriers. At 300 K so few carriers cross the gap that they aren't given.", "The values without an axis are for grains of all orientations side by side. It can conduct under 5% as well along a as it does at best, so the coefficient there is of little use, and a few carriers of the other sign can set it.", "The highest power factor is sought among the dopings of 10¹⁷ to 10²¹ per cm³ that give the coefficient the carriers' own sign, and leave the Fermi level within 0.5 eV of the gap. At 300, 600 and 900 K it is still rising at one of those limits. At 300 K its coefficient is under 100 μV/K in size, so the carriers' own conduction of heat would leave a poor thermoelectric."]}, "run_times": {"this_property": ["r²SCAN single point, 2 runs (16 atoms): 9 s (30 k-points) and 22 s (128 k-points) on 4 vCPUs (AMD EPYC).", "r²SCAN single point with band energies (16 atoms, 30 k-points, bands at 86 k-points): 12 s on 16 vCPUs (AMD EPYC).", "r²SCAN single point with band energies (16 atoms, 30 k-points, bands at 23 k-points): 13 s on 4 vCPUs (AMD EPYC).", "r²SCAN+SOC single point with band energies, 3 runs (16 atoms, 30 k-points): from 26 s (bands at 41 k-points) to 61 s (bands at 129 k-points) on 16 vCPUs (AMD EPYC), summing to 2.2 min.", "r²SCAN+SOC single point with band energies, 4 runs (16 atoms, 30 k-points): from 59 s to 6.5 min (both of those: bands at 192 k-points) on 16 vCPUs (Intel Xeon), summing to 15 min.", "BoltzTraP2, band interpolation and Boltzmann transport, 3 runs (16 atoms, 16 bands): from 20 s (563 irreducible k-points) to 95 s (999 irreducible k-points) on 4 vCPUs, summing to 3.2 min.", "Together these used 4.8 vCPU-hours."]}}